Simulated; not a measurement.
{"formula": "PbP7", "space_group": "P2_1/c", "property": "electronic permittivity and Born charges", "method": {"name": "HSE06 perturbation theory, with the ions held, on the structure from r²SCAN", "program": "dft", "known_error": "In our tests of HSE06 on 19 crystals without moments, the electronic permittivity was typically 2% from the measured one, and at worst 35% too low."}, "notes": ["The indices and the reflectance, at normal incidence, hold well below the gap and above the vibrations, and the polarisability is by Clausius and Mossotti's relation. A single permittivity is a mean over directions, and the single index and the reflectance follow from the mean electronic permittivity. The principal indices are listed lowest first, and the birefringence is their spread.", "Tensors have x along a and y in the plane of a and b, and a Born tensor is that of the atom at its site's listed position, with a row for each direction of the field. An element's sites are numbered in the structure's order.", "The structure's stability wasn't tested in HSE06.", "The values leave out spin–orbit coupling.", "The remaining notes are on the crystal's structure and ground state.", "With spin–orbit coupling a gap in r²SCAN is usually too narrow, so it needn't be nearer the real one than the gap without."], "caution": "Some of these results are doubtful; see the notes after them.", "structure": {"cell": {"a": 9.772, "b": 6.874, "c": 12.757, "beta": 122.73}, "sites": [["Pb", "4e", 0.1979, 0.0182, 0.4368], ["P", "4e", 0.0397, 0.098, 0.8213], ["P", "4e", 0.0507, 0.0857, 0.0868], ["P", "4e", 0.2648, 0.571, 0.4032], ["P", "4e", 0.2954, 0.5499, 0.6882], ["P", "4e", 0.3616, 0.0694, 0.8002], ["P", "4e", 0.4004, 0.0845, 0.0878], ["P", "4e", 0.4134, 0.1215, 0.361]], "relaxed_in": "r²SCAN", "starting_structure": "a calculated one from the Materials Project"}, "values": {"electronic_permittivity": 11.0, "refractive_index": 3.32, "principal_refractive_indices": [3.243, 3.301, 3.417], "birefringence": 0.174, "reflectance_below_the_gap": 0.289, "electronic_polarisability_Å3_per_formula_unit": 33.1, "electronic_permittivity_tensor": [[11.0, 0, 0.6], [0, 10.9, 0], [0.6, 0, 11.2]], "born_charges_e": [{"site": "Pb", "mean": 3.3, "tensor": [[2.54, -0.29, 0.93], [-0.21, 3.94, -0.01], [0.86, -0.14, 3.42]]}, {"site": "P1", "mean": -1.33, "tensor": [[-0.82, -0.3, -0.64], [-0.47, -1.34, -0.89], [-0.39, -0.49, -1.82]]}, {"site": "P2", "mean": -0.26, "tensor": [[-0.28, 0.23, -0.34], [0.2, -0.42, -0.06], [-0.25, 0.07, -0.08]]}, {"site": "P3", "mean": -0.19, "tensor": [[0.27, 0.25, 0.04], [0.4, -0.67, -0.31], [0.35, 0.01, -0.17]]}, {"site": "P4", "mean": -0.05, "tensor": [[0.06, 0.16, -0.18], [-0.02, -0.45, -0.2], [-0.14, -0.08, 0.23]]}, {"site": "P5", "mean": -0.14, "tensor": [[0.01, -0.42, -0.13], [-0.03, 0.16, -0.31], [0.07, -0.04, -0.59]]}, {"site": "P6", "mean": -0.3, "tensor": [[-0.15, -0.04, 0.11], [-0.03, -0.48, 0.35], [-0.43, 0.36, -0.28]]}, {"site": "P7", "mean": -1.02, "tensor": [[-1.63, -0.19, 0.22], [-0.26, -0.74, 0.32], [-0.08, 0.05, -0.7]]}]}, "ground_state": {"method": "r²SCAN", "program": "dft", "energy_above_hull_meV_per_atom": 0, "magnetic_order": "none"}, "notes_on_the_results": {"notes": ["Those differ slightly, which adds to the error of any difference between the runs, and can by itself fail a check.", "The field's first k-mesh was too coarse, so HSE06's response is from a finer one.", "Where the gap without exact exchange is narrow or closed, as it is here, HSE06's electronic permittivity can be far off. In our test on PbS, as HSE06 relaxed it, it was 24% too low.", "The remaining notes are on the crystal's structure and ground state.", "Another structure of this formula, one built by analogy in space group P1, is large and not calculated here, and lies about 8 meV per atom below the crystal by learned potentials' estimate. That is too little for an estimate to count, so the energy above the hull may be too low. The estimate rests on a structure that a learned potential relaxed, and DFT didn't.", "Spin–orbit coupling narrows the gap in r²SCAN little, if at all. In our tests on such compounds of Pb, Bi or Po, that gap was typically 20 to 30% narrower than HSE06's, which may itself be too wide."]}, "run_times": {"this_property": ["HSE06 single point (32 atoms, 12 k-points): 63 s on 16 vCPUs (Intel Xeon).", "HSE06 DFPT permittivity and Born charges with their ground state (32 atoms, 12 k-points): 45 min on 32 vCPUs (Intel Xeon).", "r²SCAN DFPT permittivity and Born charges with their ground state (32 atoms, 12 k-points): 3.5 min on 16 vCPUs (Intel Xeon).", "r²SCAN DFPT permittivity and Born charges with their ground state (32 atoms, 36 k-points, further k-points of its own for the field's response): 4.0 min on 16 vCPUs (Intel Xeon).", "HSE06 DFPT permittivity and Born charges with their ground state (32 atoms, 48 k-points, further k-points of its own for the field's response): 26 min on 32 vCPUs (Intel Xeon).", "Together these used 40 vCPU-hours."]}}